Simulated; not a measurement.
{"formula": "Ti2CuSi2", "space_group": "C2/m", "property": "relaxed structure and formation energy", "method": {"name": "r²SCAN", "program": "dft", "known_error": "On alloys and other crystals with few anions or none in our tests, it missed measured formation enthalpies by 0.05 eV per atom and volumes by 1.5% on average. Its competing phases and elements may have used one too. Put on one zero, their energies agreed within 0.13 meV per atom in nine of ten, but about one magnetic run in fifty ended in another state."}, "notes": ["A learned potential took the relaxation's first steps, and DFT finished it. No distortion of lower symmetry was looked for, except any that an order of spins or orbitals brings, so the crystal may be unstable against one.", "The hull is built from a list of measured and predicted phases of these elements, in the same method. Most of those were relaxed by a learned potential and then loosely by DFT, which in a few left the potential's cell as it was.", "In our tests the cohesive energies of 22 transition metals missed by 0.4 eV per atom on average, and a compound carries its elements' errors in proportion.", "The states at the Fermi level are averaged over about 0.1 eV.", "A label such as Ti1 counts that element's sites, in the structure's order.", "The formation energy is relative to ω-Ti (lower in r²SCAN than its usual form), fcc Cu and diamond Si.", "Our list of phases has no other structure of this formula, so none was compared."], "values": {"formation_energy_eV_per_atom": -0.628, "energy_above_hull_meV_per_atom": 33, "cohesive_energy_eV_per_atom": 5.15, "band_gap_eV": 0.0, "states_at_fermi_level_per_eV_per_atom": 0.51, "unenhanced_sommerfeld_coefficient_mJ_per_K2_per_mol_of_atoms": 1.2, "density_g_per_cm3": 5.06, "volume_Å3_per_atom": 14.15, "magnetic_order": "none", "dimensions_of_bonding": 3, "is_polar": false, "nearest_neighbours_Å": {"Cu–Si": 2.25, "Ti–Si": 2.6}, "neighbours": {"Ti1": "6 Si (2 at 2.60, 2 at 2.65 and 2 at 2.73 Å), 4 Cu (2 at 2.73, 1 at 2.78 and 1 at 3.05 Å) and 5 Ti at 3.12 to 3.42 Å [1 more Si at 3.21 Å]", "Ti2": "6 Si at 2.60 to 2.84 Å, 2 Cu at 2.81 Å and 7 Ti at 3.18 to 3.42 Å", "Cu": "4 Si (2 at 2.25, 1 at 2.31 and 1 at 2.40 Å) and 6 Ti at 2.73 to 3.05 Å", "Si1": "3 Cu (2 at 2.25 and 1 at 2.40 Å), 1 Si at 2.35 Å and 5 Ti (3 at 2.65 and 2 at 2.73 Å)", "Si2": "1 Cu at 2.31 Å, 1 Si at 2.35 Å and 7 Ti (4 at 2.60, 1 at 2.61 and 2 at 2.84 Å)"}, "shortest_distances_of_other_pairs_Å": {"Cu–Cu": 3.13}, "lowest_mixture_of_other_formulas": [{"formula": "TiCuSi", "space_group": "Pnma", "share_of_atoms": 0.6, "formation_energy_eV_per_atom": -0.57, "structure_is_from": "the Materials Project"}, {"formula": "TiSi", "space_group": "Pnma", "share_of_atoms": 0.4, "formation_energy_eV_per_atom": -0.796, "structure_is_from": "the Materials Project"}], "energy_above_that_mixture_meV_per_atom": 33}, "structure": {"cell": {"a": 9.541, "b": 3.693, "c": 9.046, "beta": 117.41}, "sites": [["Ti", "4i", 0.0102, 0, 0.1772], ["Ti", "4i", 0.1909, 0, 0.6033], ["Cu", "4i", 0.2907, 0, 0.1543], ["Si", "4i", 0.3612, 0, 0.9317], ["Si", "4i", 0.4678, 0, 0.6108]], "relaxed_in": "r²SCAN", "before_relaxation": {"source": "a calculated one from the Alexandria database", "space_group": "C2/m", "cell": {"a": 9.608, "b": 3.721, "c": 9.068, "beta": 117.36}, "sites": [["Ti", "4i", 0.0102, 0, 0.1774], ["Ti", "4i", 0.1905, 0, 0.6024], ["Cu", "4i", 0.2906, 0, 0.154], ["Si", "4i", 0.3619, 0, 0.9308], ["Si", "4i", 0.4669, 0, 0.6106]]}}, "notes_on_the_results": {"notes": ["The relaxed crystal is itself among the listed phases, one from Alexandria.", "No lower state came from starting with parallel or opposed spins."]}, "run_times": {"relaxation_and_ground_state": ["The learned potential PET-MAD, first guess at the structure, which DFT may not use (10 atoms): 12 s on 4 vCPUs (AMD EPYC).", "r²SCAN single point, 13 runs: from 6 s (10 atoms, 72 k-points, spin-polarised) to 64 s (20 atoms, 120 k-points, spin-polarised, light settings) on 4 vCPUs, summing to 5.2 min.", "r²SCAN relaxation (10 atoms, 288 k-points, 5 steps): 51 s on 4 vCPUs (Intel Xeon Platinum 8375C).", "r²SCAN single point with band energies (10 atoms, 384 k-points, bands at 432 k-points): 35 s on 4 vCPUs (Intel Xeon 6975P-C).", "Together these used 27 vCPU-minutes."]}}